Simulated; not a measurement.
{"material": "amorphous SiO₂/largely crystalline HfO₂ with an oxide layer of 50% Dy and 50% Sm", "family": "dipole layers between amorphous silica and largely crystalline hafnia", "design": {"dopant": "Dy", "codopant": "Sm", "share": 50}, "added_cations_1e14_per_cm2": {"Dy": 3.63, "Sm": 3.63}, "method": "Learned potentials made this structure. NEP89 quenched the two films, and PET-MAD relaxed them, and then, with every mass set to 25 u, melted the middle of the stack at 5000 K, held it at 3200 K for 4.5 ps, cooled it to 1400 K in 9 ps and then to 100 K, and relaxed it. r²SCAN in our DFT code at 500 eV (PAW, Γ point, dipole correction) then relaxed it for up to 12 steps, towards 0.12 eV/Å. Atoms tagged 0 stayed where the potentials put them, and those tagged 2 moved as one body. The undoped stacks' and crystalline oxides' values were calculated beforehand in our DFT code, with the same PAW files. A threshold shift is the vacuum step of a blank, which is the same stack with a layer of HfO₂, less this stack's. The learned potential is poor for open 4f shells, so it melted Y in place of Dy, and only the DFT relaxation tells the two apart. There Dy is trivalent, with its 4f electrons held in the core, so their levels are left out of the gap. The learned potential is poor for open 4f shells, so it melted Y in place of Sm, and only the DFT relaxation tells the two apart. There Sm is trivalent, with its 4f electrons held in the core, so their levels are left out of the gap.", "check_against_measurements": "This method missed its check: for six elements, differences between mean shifts were 0.32 V off, where 0.25 was allowed and predicting no change gives 0.44. That supports a large change's direction, and not its size. The other quantities are unchecked. Measured with Dy alone, in other stacks: about −0.25 V from a 1 nm cap, of which an unknown share reached the interface (Van Elshocht et al., Journal of Vacuum Science and Technology B 27, 209, 2009). No measured shift was compared for Sm.", "limits": "There is no silicon channel, gate metal or fixed charge, and the layer was put at the interface by hand. The potentials have no explicit long-range electrostatics. PET-MAD's energies favour large dipoles more than r²SCAN's do, so it probably exaggerates differences between layers. The slab's free faces can set its gap. The melt's height is fixed by an assumed volume for each oxide, which the added thickness mostly repeats.", "note": "This is one small glass. Its step scatters from glass to glass by 0.6 to 1.2 V, depending on the layer, so only the mean of many is a prediction. A state's shares are as our DFT code divides it among the atoms, and another division would give other shares.", "caution": "Some of these results are doubtful; see the notes after them.", "zero_of_the_shifts": "The blank only adds HfO₂ to HfO₂, which should shift nothing, yet its vacuum step lies 0.26 ± 0.05 V from that of the stack with no layer, for an unknown cause. So the zero of these shifts is unsure by about that much, and those from the blank were mostly more negative than the measured ones.", "threshold_shift_of_all_cells_V": {"mean": -0.524, "standard_error": 0.077, "cells": 128, "mean_from_the_stack_with_no_layer": -0.259}, "r2SCAN": {"vacuum_step_hafnia_less_silica_eV": -1.732, "slab_gap_eV": 4.211, "highest_filled_state_shares": {"Si": 0.02, "O": 0.95, "Hf": 0.02, "Dy": 0.01, "Sm": 0.0}, "lowest_empty_state_shares": {"Si": 0.0, "O": 0.44, "Hf": 0.53, "Dy": 0.01, "Sm": 0.01}, "threshold_shift_V": -0.185, "largest_force_left_eV_per_angstrom": 0.082, "dopants": {"Dy": {"effective_coordination_number": 4.98, "oxygen_bond_angstrom": 2.242, "share_of_its_oxygens_on_Si": 0.39, "share_of_its_oxygens_on_Hf": 0.5}, "Sm": {"effective_coordination_number": 5.71, "oxygen_bond_angstrom": 2.318, "share_of_its_oxygens_on_Si": 0.41, "share_of_its_oxygens_on_Hf": 0.55}}, "Si_O_Si_bridges": 42, "oxygens_on_one_Si": 12, "O_O_bonds": 0}, "structure_from_the_learned_potentials": {"cell_angstrom": [10.5, 10.5, 29.0], "elements": "Si Si O O Si O Si O O O O O Si O O O Si O O O O Si O O Si O O O O O Si O O O O O O Si O O Si O O O Si O O O O O O Si O Si O O O Si O Si Si O Si Si Si Si Si O Si O Si O O O O Hf O Hf O O Hf O O Hf Hf Hf O Hf Hf O Hf O O O O O O O O Hf Hf O O O Hf Hf O Hf O O O O O Hf O O Hf Hf O O O Hf O O O O O Hf O O O Hf Hf O O O O Hf Hf Hf O O O O O Dy Sm O O O Dy O Dy Sm O Sm Dy O O O Sm O O O", "tags": "11101100101010010100111100111001100011101110011100100000011110100000011022212222111112112111122221212221221222112112221111211121112221221121212111111111111111111111", "positions_angstrom": [[8.959, 8.727, 11.22], [0.137, 3.945, 14.078], [9.318, 7.837, 9.868], [8.092, 8.083, 7.627], [0.243, 2.764, 8.983], [8.087, 5.02, 11.052], [3.524, 4.917, 7.653], [3.116, 3.634, 6.708], [4.984, 8.118, 12.17], [4.098, 6.416, 5.161], [0.989, 3.18, 12.887], [0.769, 2.7, 5.732], [3.971, 6.857, 12.667], [2.774, 8.664, 6.131], [2.64, 6.227, 7.294], [7.653, 1.746, 9.581], [5.498, 5.743, 5.793], [9.364, 4.695, 13.288], [1.29, 6.825, 5.205], [4.812, 10.078, 5.725], [5.546, 9.443, 9.926], [1.547, 4.059, 11.578], [0.702, 3.792, 10.178], [3.482, 0.186, 10.843], [6.309, 0.128, 5.919], [5.06, 5.32, 7.3], [7.424, 8.438, 11.661], [4.242, 5.808, 13.895], [3.319, 4.588, 9.178], [6.863, 2.955, 7.362], [2.055, 2.389, 6.688], [5.133, 1.545, 9.169], [6.872, 3.764, 15.906], [10.346, 6.828, 7.546], [1.585, 2.335, 8.246], [8.13, 5.674, 8.64], [2.705, 7.817, 13.042], [5.494, 0.167, 15.101], [4.039, 6.052, 11.266], [6.619, 6.899, 5.737], [8.829, 1.376, 10.621], [10.192, 1.507, 9.792], [8.743, 2.481, 11.826], [3.594, 10.123, 8.16], [2.75, 7.057, 5.9], [5.751, 4.416, 10.093], [6.279, 6.9, 10.016], [7.102, 0.202, 15.329], [6.418, 1.572, 5.16], [9.166, 7.465, 5.305], [3.212, 3.658, 11.492], [3.431, 10.082, 6.554], [10.021, 4.987, 5.795], [7.791, 7.989, 6.02], [2.642, 0.963, 6.19], [6.151, 4.342, 5.186], [6.517, 0.387, 7.504], [6.033, 8.241, 10.888], [9.945, 8.341, 12.403], [4.394, 0.097, 9.532], [4.167, 4.63, 10.534], [9.66, 3.036, 7.715], [7.039, 5.472, 9.907], [9.029, 7.041, 8.466], [10.364, 6.546, 5.935], [6.956, 3.012, 5.729], [6.589, 1.735, 8.39], [8.534, 3.008, 5.333], [9.867, 3.431, 6.14], [1.34, 5.598, 11.936], [8.234, 3.98, 12.285], [7.341, 9.453, 5.467], [5.943, 7.398, 23.834], [8.335, 9.147, 21.827], [3.135, 0.397, 23.781], [5.494, 0.388, 18.548], [5.614, 2.148, 22.023], [9.752, 0.394, 22.312], [5.942, 0.398, 23.834], [3.086, 9.149, 21.824], [0.611, 7.388, 17.543], [9.66, 8.849, 18.207], [1.687, 9.544, 17.685], [2.798, 2.128, 19.727], [0.34, 3.914, 18.533], [7.086, 9.147, 23.411], [9.47, 7.417, 20.271], [8.181, 1.975, 19.702], [4.501, 7.398, 22.307], [4.994, 1.2, 13.946], [2.863, 9.105, 19.669], [1.628, 5.362, 17.764], [6.998, 7.433, 19.791], [5.614, 5.647, 22.022], [3.085, 2.149, 21.825], [0.693, 0.394, 23.837], [3.085, 5.651, 21.825], [9.66, 0.289, 16.52], [8.383, 3.899, 23.786], [8.356, 5.821, 19.753], [1.838, 5.645, 23.412], [5.942, 3.899, 23.836], [0.363, 9.146, 22.024], [1.063, 5.128, 14.718], [7.088, 5.647, 23.412], [1.838, 2.145, 23.412], [9.417, 2.38, 18.116], [7.087, 2.147, 23.412], [0.693, 3.896, 23.84], [3.133, 3.898, 23.78], [4.304, 8.968, 18.149], [6.842, 2.011, 18.151], [8.335, 2.149, 21.828], [5.714, 7.376, 18.245], [1.733, 7.421, 19.356], [3.135, 7.398, 23.783], [9.75, 7.395, 22.312], [4.502, 3.899, 22.308], [4.268, 0.248, 20.185], [9.27, 3.913, 20.127], [4.222, 2.01, 18.414], [3.018, 5.671, 19.614], [0.363, 5.646, 22.025], [9.633, 5.667, 18.106], [4.77, 9.223, 14.756], [6.979, 5.245, 18.39], [0.362, 2.146, 22.027], [3.09, 9.42, 16.111], [1.736, 0.333, 19.858], [4.219, 7.341, 20.172], [0.694, 7.395, 23.837], [1.839, 9.144, 23.411], [9.75, 3.895, 22.313], [2.146, 7.581, 16.132], [8.384, 7.398, 23.787], [8.384, 0.396, 23.785], [7.006, 0.342, 20.055], [8.23, 9.103, 19.709], [4.502, 0.399, 22.309], [0.271, 0.46, 18.197], [5.613, 9.148, 22.021], [9.535, 0.437, 19.954], [8.335, 5.65, 21.827], [4.279, 5.914, 17.912], [2.254, 10.249, 14.654], [0.693, 6.983, 13.384], [2.937, 5.517, 15.857], [6.935, 9.339, 18.046], [1.415, 2.201, 18.119], [9.916, 3.198, 15.312], [5.163, 3.499, 14.171], [6.847, 3.859, 13.031], [8.153, 5.538, 16.339], [3.54, 10.002, 12.888], [9.746, 7.284, 15.933], [8.313, 1.996, 16.134], [5.361, 3.773, 17.74], [4.229, 4.026, 20.083], [6.825, 7.206, 16.544], [1.647, 3.967, 20.0], [8.341, 9.011, 16.293], [4.743, 0.413, 16.536], [8.871, 10.349, 11.074], [4.085, 3.77, 16.0]]}, "structure_after_r2SCAN": {"cell_angstrom": [10.5, 10.5, 29.0], "elements": "Si Si O O Si O Si O O O O O Si O O O Si O O O O Si O O Si O O O O O Si O O O O O O Si O O Si O O O Si O O O O O O Si O Si O O O Si O Si Si O Si Si Si Si Si O Si O Si O O O O Hf O Hf O O Hf O O Hf Hf Hf O Hf Hf O Hf O O O O O O O O Hf Hf O O O Hf Hf O Hf O O O O O Hf O O Hf Hf O O O Hf O O O O O Hf O O O Hf Hf O O O O Hf Hf Hf O O O O O Dy Sm O O O Dy O Dy Sm O Sm Dy O O O Sm O O O", "tags": "11101100101010010100111100111001100011101110011100100000011110100000011022212222111112112111122221212221221222112112221111211121112221221121212111111111111111111111", "positions_angstrom": [[8.897, 8.687, 11.244], [0.091, 3.851, 14.054], [9.288, 7.806, 9.897], [8.092, 8.083, 7.627], [0.232, 2.718, 8.96], [8.044, 5.041, 11.071], [3.524, 4.917, 7.653], [3.116, 3.634, 6.708], [4.864, 8.1, 11.968], [4.098, 6.416, 5.161], [0.933, 3.084, 12.854], [0.769, 2.7, 5.732], [3.878, 6.831, 12.408], [2.774, 8.664, 6.131], [2.64, 6.227, 7.294], [7.629, 1.683, 9.594], [5.498, 5.743, 5.793], [9.192, 4.494, 13.365], [1.29, 6.825, 5.205], [4.812, 10.078, 5.725], [5.497, 9.571, 9.924], [1.477, 4.03, 11.579], [0.671, 3.714, 10.184], [3.327, 0.425, 10.65], [6.309, 0.128, 5.919], [5.06, 5.32, 7.3], [7.332, 8.486, 11.633], [4.294, 5.708, 13.5], [3.279, 4.429, 9.128], [6.863, 2.955, 7.362], [2.055, 2.389, 6.688], [5.114, 1.64, 9.107], [6.72, 3.518, 15.511], [10.346, 6.828, 7.546], [1.585, 2.335, 8.246], [8.13, 5.674, 8.64], [2.596, 7.703, 12.878], [5.364, -0.05, 14.678], [3.815, 6.134, 10.952], [6.619, 6.899, 5.737], [8.853, 1.305, 10.566], [10.188, 1.41, 9.694], [8.827, 2.447, 11.731], [3.594, 10.123, 8.16], [2.75, 7.057, 5.9], [5.713, 4.478, 10.1], [6.281, 6.956, 9.932], [6.976, -0.044, 14.772], [6.418, 1.572, 5.16], [9.166, 7.465, 5.305], [3.212, 3.7, 11.54], [3.431, 10.082, 6.554], [10.021, 4.987, 5.795], [7.791, 7.989, 6.02], [2.642, 0.963, 6.19], [6.151, 4.342, 5.186], [6.517, 0.387, 7.504], [5.983, 8.3, 10.788], [9.769, 8.278, 12.505], [4.358, 0.215, 9.468], [4.109, 4.64, 10.463], [9.66, 3.036, 7.715], [7.022, 5.508, 9.89], [9.029, 7.041, 8.466], [10.364, 6.546, 5.935], [6.956, 3.012, 5.729], [6.589, 1.735, 8.39], [8.534, 3.008, 5.333], [9.867, 3.431, 6.14], [1.189, 5.54, 11.938], [8.168, 3.873, 12.195], [7.341, 9.453, 5.467], [5.782, 7.114, 23.361], [8.174, 8.863, 21.354], [2.974, 0.113, 23.309], [5.383, 0.12, 18.116], [5.453, 1.864, 21.55], [9.591, 0.11, 21.839], [5.781, 0.114, 23.361], [2.924, 8.865, 21.352], [0.425, 7.038, 17.145], [9.554, 8.543, 17.72], [1.65, 9.377, 17.355], [2.638, 1.877, 19.265], [0.227, 3.604, 17.933], [6.925, 8.863, 22.939], [9.348, 7.124, 19.786], [8.059, 1.684, 19.263], [4.34, 7.114, 21.834], [4.829, 0.976, 13.527], [2.722, 8.871, 19.212], [1.551, 5.131, 17.352], [6.886, 7.156, 19.338], [5.453, 5.363, 21.549], [2.924, 1.865, 21.352], [0.532, 0.11, 23.365], [2.924, 5.367, 21.352], [9.587, 0.006, 16.054], [8.222, 3.615, 23.313], [8.239, 5.519, 19.279], [1.677, 5.361, 22.939], [5.781, 3.615, 23.363], [0.202, 8.862, 21.551], [1.033, 5.031, 14.584], [6.926, 5.363, 22.94], [1.677, 1.862, 22.939], [9.324, 2.006, 17.727], [6.926, 1.863, 22.94], [0.532, 3.612, 23.367], [2.972, 3.614, 23.308], [4.199, 8.713, 17.67], [6.739, 1.746, 17.704], [8.174, 1.865, 21.355], [5.616, 7.125, 17.808], [1.602, 7.174, 18.896], [2.974, 7.114, 23.31], [9.589, 7.111, 21.84], [4.34, 3.615, 21.835], [4.132, -0.061, 19.724], [9.141, 3.629, 19.638], [4.116, 1.748, 18.016], [2.868, 5.4, 19.153], [0.202, 5.362, 21.553], [9.512, 5.403, 17.616], [4.578, 9.025, 14.434], [6.861, 4.965, 17.938], [0.201, 1.862, 21.554], [2.928, 9.252, 15.765], [1.575, 0.106, 19.486], [4.078, 7.078, 19.703], [0.533, 7.112, 23.364], [1.678, 8.86, 22.938], [9.589, 3.611, 21.84], [1.862, 7.466, 15.667], [8.223, 7.114, 23.314], [8.223, 0.112, 23.312], [6.871, 0.054, 19.602], [8.117, 8.818, 19.225], [4.341, 0.115, 21.836], [0.143, 0.198, 17.77], [5.452, 8.864, 21.549], [9.388, 0.116, 19.521], [8.174, 5.366, 21.354], [4.197, 5.638, 17.494], [2.037, 10.222, 14.438], [0.606, 6.958, 13.469], [3.049, 5.459, 15.473], [6.827, 9.06, 17.576], [1.324, 1.897, 17.611], [9.964, 3.184, 15.404], [4.867, 3.234, 13.607], [6.742, 3.589, 12.793], [8.01, 5.244, 15.848], [3.242, 9.95, 12.583], [9.642, 6.96, 15.426], [8.166, 1.748, 15.703], [5.254, 3.479, 17.262], [4.076, 3.762, 19.634], [6.662, 6.901, 16.083], [1.478, 3.679, 19.466], [8.221, 8.723, 15.698], [4.712, 0.281, 16.124], [8.917, 10.304, 11.079], [3.961, 3.502, 15.504]]}, "notes_on_the_results": {"known_limit": "Where our DFT code holds a lanthanide's 4f shell in the core, it uses pslibrary's PAW files with an added f projector. That projector was set by agreement with VASP, so a repeat in VASP isn't wholly independent. "}, "run_times": ["melt and quench of 2 cells with the learned potential PET-MAD, 64 runs (164 atoms): 3,714 to 6,602 s each on 4 vCPUs (AMD EPYC).", "r²SCAN relaxation in our DFT code, 128 runs (164 atoms): 125 to 1,239 s each on 16 vCPUs (AMD EPYC, Intel Xeon).", "HSE06 single point in our DFT code, 4 runs (164 atoms): 522 to 854 s each on 16 vCPUs (AMD EPYC, Intel Xeon)."]}